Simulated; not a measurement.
{"property": "migration barrier of a dopant or an impurity", "host": "GaP", "host_structure": "zinc-blende", "guest": "S", "defect": "interstitial S", "charge": 0, "unpaired_electrons": 0, "choice_of_charge": "A rough first look in r²SCAN tried the charges +2, 0 and −2. This one was taken as the lowest of those over part of the gap. It needn't be the stable one at a given Fermi level.", "definition": "The highest point of the lowest path that was found on which the guest can travel without end in at least one direction, counted from the defect's lowest form (a form is a relaxed local minimum), at a fixed charge and spin. As for diffusion in equilibrium, the path needn't pass through that form, though a guest that starts there has to get out of it first. The guest may take a host atom's site while that atom stays beside it (within 3.3 Å for the lowest form, unless the path has a lower one, and about 4.7 Å on the way, or 0.3 Å more in the larger cell). It leaves out the energy to form the defect, and any trapping at others.", "method": "Plane-wave PAW DFT in our DFT code, on the host's r²SCAN lattice, with the supercell fixed and all atoms free. Forms were relaxed from many starts and joined by climbing-image elastic bands, in r²SCAN at 420 eV, in 64 sites with 2×2×2 k-points. The search then went on from its low forms and hops in 216 sites with one mean-value k-point. In all it took 60 relaxations and 32 bands in r²SCAN. r²SCAN's barrier is from single points on the deciding structures, at 520 eV with 2×2×2 k-points. HSE06's adds to each of those the change from r²SCAN to HSE06 in the 64-site cell, where both relaxed the forms and the bands. HSE06 had no search of its own. The barrier has no spin polarisation. Single points at 420 eV, with the searches' k-points, then tested the lowest form and the highest saddle against r²SCAN's triplet and, if that lay under 2.5 eV above, against a start with opposite spins. Warnings about magnetism can come from those. There is no zero-point, thermal, spin–orbit or added dispersion term.", "known_errors": "Against measured barriers of interstitials, r²SCAN missed 13 in covalent semiconductors, mostly silicon, by 0.11 eV on average (at worst 0.75 too low); 5 of H, Li and He in TiO₂, SnO₂ and In₂O₃ by 0.42 eV on average (at worst 1.15 too low); and 10 loosely measured ones, most in nitrides, by 0.43 eV on average (at worst 1.15 too low). HSE06 did about as well. None was of a halogen or in HfO₂, ZrO₂ or Al₂O₃, and a measured barrier can include trapping or be along a harder direction. The search can miss a lower form or path. A second one, with other random starts and twice the effort, moved 3 of 97 barriers by over 0.1 eV. VASP, on the same structures, came within 0.02 eV of 18 r²SCAN barriers of closed-shell defects in hosts with a gap, on average, and 0.11 at worst.", "migration_barrier_eV": {"r2SCAN": 0.86, "HSE06": 0.95}, "r2SCAN_barrier_is_for_travel": "in all three dimensions", "directions": {"about": "These are r²SCAN's as relaxed, and those by extent count from form A. Directions and planes are in the conventional cell, and stand for their equivalents, which together may span more dimensions than one path does. All but the lowest had a lighter search, and so are upper bounds.", "r2SCAN_barriers_by_extent_of_travel_eV": {"in all three dimensions": 0.86}}, "path": {"about": "Structures and energies here are r²SCAN's as relaxed, before the final single points, and energies count from form A. A letter stands for all of a form's copies by symmetry, and a hop may be taken either way. Up to five of the lowest forms are listed, with those on the path. Other atoms than those named may lie well off their sites. A hop's end can differ from its form's energy, since with few k-points the copies do, and since nearly alike structures count as one form.", "forms": {"A": {"r2SCAN_energy_eV": 0.0, "is": "S between the sites. Nearest to the guest are 1 P at 2.06 Å and 1 Ga at 2.18 Å."}, "B": {"r2SCAN_energy_eV": 1.16, "is": "S on a site of P, with a displaced P atom 3.2 Å from it. Nearest to the guest are 4 Ga at 2.34 to 2.52 Å."}}, "hops": [{"hop": 1, "between": ["A", "A"], "largest_moves": "Ga by 1.0 Å and S by 1.0 Å", "r2SCAN_energies_along_it_eV": [-0.06, 0.31, 0.86, 0.38, 0.0], "is_the_highest": true}, {"hop": 2, "between": ["A", "A"], "largest_moves": "P by 1.2 Å and S by 1.1 Å", "r2SCAN_energies_along_it_eV": [0.0, 0.22, 0.58, 0.24, 0.04, -0.08]}, {"hop": 3, "between": ["A", "A"], "largest_moves": "S by 1.6 Å", "r2SCAN_energies_along_it_eV": [-0.06, -0.01, 0.09, -0.03, -0.08]}], "a_sequence_of_hops_that_repeats": [1, 2, 3], "at_the_highest_saddle": "Nearest to the guest are 1 Ga at 2.13 Å and 2 P at 2.32 to 2.34 Å."}, "r2SCAN_as_relaxed_by_sites_in_the_supercell_eV": {"64": 0.85, "216": 0.86, "64, for the larger cell's form and saddle": 0.85}, "structures": {"about": "The cells are the host's r²SCAN ones. The atoms are those within 4.5 Å of the guest, in Å from it, as r²SCAN relaxed them. The saddle needn't lie beside the lowest form.", "space_group": "F-43m (216)", "conventional_cell_ang": [[5.451, 0.0, 0.0], [0.0, 5.451, 0.0], [0.0, 0.0, 5.451]], "supercell_ang": [[0.0, -16.353, 0.0], [-16.353, 0.0, 0.0], [0.0, 0.0, -16.353]], "lowest_form": ["S 0.00 0.00 0.00", "P 1.48 -1.42 0.22", "Ga -0.67 0.75 -1.93", "P -1.90 1.97 -0.27", "Ga -0.27 -2.54 1.36", "Ga 2.60 0.33 1.35", "P -1.67 -1.00 2.53", "P 1.06 1.72 2.52", "Ga -3.02 0.40 1.14", "Ga -0.34 3.09 1.13", "P -1.77 -0.96 -3.03", "P 1.04 1.84 -3.02", "Ga 2.50 -2.43 -1.61", "Ga -0.31 0.37 3.89", "P -1.65 -3.69 -0.17", "Ga -3.02 -2.31 -1.53", "P 3.76 1.72 -0.17", "Ga 2.38 3.09 -1.53"], "highest_saddle": ["S 0.00 0.00 0.00", "Ga -2.13 0.01 -0.01", "P 0.12 -1.64 1.64", "P 0.11 1.65 -1.65", "Ga 1.35 -2.81 0.04", "Ga 1.35 -0.04 2.81", "Ga 1.35 0.06 -2.82", "Ga 1.35 2.82 -0.06", "P 2.62 -1.35 -1.37", "P 2.62 1.37 1.35", "P -3.03 1.47 1.45", "P -3.03 -1.45 -1.47", "Ga 3.98 0.01 -0.01", "Ga -1.42 -2.69 -2.71", "Ga -1.42 2.71 2.70", "Ga -1.50 -2.80 2.80", "Ga -1.50 2.82 -2.82", "P -0.09 -4.07 -1.34", "P -0.09 1.34 4.07", "P -0.09 -1.32 -4.09", "P -0.09 4.09 1.32"]}, "warnings_in_any_run_including_those_set_aside": {"cutoff_below_recommended": "The cutoff of 420 eV is below the recommended 500 eV.", "lost_moment": "An atom or the cell lost its initial magnetic moment.", "neb_end_point": "The last end point has a residual force of 0.0521 eV/Å, so the barrier from this end point is underestimated."}, "run_times": ["a first look at one charge, with several r²SCAN relaxations side by side, in our DFT code (65 atoms): 698 s on 16 vCPUs (AMD EPYC).", "a stretch of the search, which is many r²SCAN relaxations and elastic bands, in our DFT code, 3 runs (65 to 217 atoms): 1,315 to 6,339 s each on 16 vCPUs (AMD EPYC).", "r²SCAN single point, in our DFT code, 2 runs (65 atoms): 41 to 46 s each on 16 vCPUs (AMD EPYC).", "r²SCAN single point, at the higher cutoff and on the finer mesh, in our DFT code, 2 runs (217 atoms): 312 to 413 s each on 16 vCPUs (AMD EPYC).", "relaxations in r²SCAN and then in HSE06, in our DFT code (65 atoms): 203 s on 16 vCPUs (AMD EPYC).", "elastic bands in r²SCAN and then in HSE06, with their ends' relaxations, in our DFT code (65 atoms): 674 s on 16 vCPUs (AMD EPYC).", "HSE06 single point, in our DFT code (65 atoms): 150 s on 16 vCPUs (AMD EPYC).", "r²SCAN single points that test a closed shell against spin-polarised states, in our DFT code (217 atoms): 752 s on 16 vCPUs (AMD EPYC).", "r²SCAN and HSE06 single points that test a closed shell against spin-polarised states, in our DFT code, 2 runs (65 atoms): 905 to 986 s each on 16 vCPUs (AMD EPYC)."]}